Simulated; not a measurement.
{"formula": "Sc2ZrS", "space_group": "R3m", "property": "Bader charges", "method": {"name": "r²SCAN, with Bader's analysis of an all-electron density by linearised augmented plane waves (LAPW), on the structure that was relaxed by PAW", "program": "The DFT code, after a first analysis in the DFT code", "known_error": "LAPW is used since a first analysis by PAW showed a very flat density between the atoms. There a small change of the density can create, remove or multiply the electrons outside the atoms, and the DFT code warns that even a small error or strain can change an atom's charge by over 1 e. We give no figure for LAPW's own error, and these values are for one functional, one volume and one k-mesh, and for its default basis. A larger basis can still change or remove a faint maximum."}, "notes": ["Sites are numbered by element in the order of the structure's list, and are given only where an element's atoms differ by 0.05 e or more.", "A Bader charge is not an oxidation state: in a salt it's usually smaller, and in an alloy it also counts how the atoms share the space.", "Our own script averages the atoms' charges, and gives any maximum of the density on a bond between two like atoms of a non-metal or metalloid to those atoms.", "Electrons between the atoms, as in an electride, count as an atom's unless the density has a maximum there."], "structure": {"cell": {"a": 3.43, "c": 25.079}, "sites": [["Sc", "3a", 0, 0, 0], ["Sc", "3a", 0, 0, 0.2031], ["Zr", "3a", 0, 0, 0.4341], ["S", "3a", 0, 0, 0.6013]], "relaxed_in": "r²SCAN", "starting_structure": "a calculated one from the Alexandria database"}, "values": {"mean_charges_e": {"Sc": 1.27, "Zr": -0.87, "S": -1.59}, "charges_of_unlike_sites_e": {"Sc1": 1.32, "Sc2": 1.21}, "mean_basin_volumes_Å3": {"Sc": 13.8, "Zr": 34.0, "S": 23.1}, "electrons_outside_the_atoms_per_formula_unit": 0.07}, "ground_state": {"method": "r²SCAN", "program": "dft", "energy_above_hull_meV_per_atom": 82, "magnetic_order": "none"}, "notes_on_the_results": {"notes": ["The density has maxima away from the nuclei, whose 0.07 electrons per formula unit belong to no atom.", "The cell's one such maximum is faint: on the way to a nearby nucleus the density falls by only 0.0057%. The charges of a formula unit's atoms add up to the electrons outside the atoms, and so depend on it too.", "A run by PAW on the same build, with a cutoff of 700 eV, has 0.08 electrons per formula unit outside the atoms, and the same charges within 0.01 e."]}, "run_times": {"this_property": ["r²SCAN single point with Bader charges (4 atoms, 2,646 k-points): 63 s on 4 vCPUs (Intel Xeon).", "r²SCAN all-electron LAPW single point with Bader charges (4 atoms, 2,646 k-points): 3.4 min on 4 vCPUs (Intel Xeon).", "r²SCAN single point with Bader charges (4 atoms, 2,646 k-points, 700 eV cutoff): 40 s on 4 vCPUs (Intel Xeon).", "Together these used 20 vCPU-minutes."]}}